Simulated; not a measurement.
{"formula": "Ca2CoIr2", "space_group": "Immm", "property": "magnetic moments under pressure", "method": {"name": "r²SCAN, from cells of slightly less and more volume with the shape and atoms relaxed, at 0 K", "program": "dft", "known_error": "In our tests of r²SCAN on three strongly magnetic metals, the net moment's fall with pressure was within 12% of the measured one in two of them, but three times too small in YFe₂, and in 29 crystals whose d ln m/d ln V was 1 or more, another meta-GGA found no magnetic order in half, and typically differed by a factor of two in the rest."}, "notes": ["The values leave out spin–orbit coupling.", "The remaining notes are on the crystal's structure and ground state.", "r²SCAN puts the magnetic metals Cr, Fe and Co too low in energy beside many of their compounds, so one that has been made can seem unstable, most of all where that element is among its competing phases.", "r²SCAN can give a metal moments that are too large, or that the real one lacks, and can choose the wrong order."], "structure": {"cell": {"a": 4.249, "b": 5.148, "c": 9.133}, "sites": [["Ca", "4i", 0, 0, 0.303], ["Co", "2b", 0, 0.5, 0.5], ["Ir", "4g", 0, 0.26, 0]], "relaxed_in": "r²SCAN", "starting_structure": "a calculated one from the Alexandria database"}, "values": {"log_moment_slope_with_log_volume": 0.3, "hydrostatic_bulk_modulus_GPa": 96.6}, "ground_state": {"method": "r²SCAN", "program": "dft", "energy_above_hull_meV_per_atom": 5, "magnetic_order": "antiferromagnetic"}, "notes_on_the_results": {"notes": ["With 2% less and more volume (steps of 0.02 in ln V), and the shape and atoms relaxed, in the same magnetic order, the pressure changes by +2.01 and −1.85 GPa, which is a bulk modulus of 96.6 GPa. Each 1% of volume changes a by 0.39%, b by 0.06% and c by 0.55%.", "The integral of the spin density's size, which is 0.49 μB per atom, changes by −0.62% when squeezed and by +0.57% when stretched, so d ln m/d ln V is 0.30."]}, "run_times": {"this_property": ["r²SCAN relaxation in a fixed cell, 9 runs (10 atoms, 432 k-points, spin-polarised): from 21 s (2 steps) to 2.4 min (4 steps) on 16 vCPUs, summing to 9.4 min."]}}